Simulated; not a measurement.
{"formula": "Sr2Ir3O8", "space_group": "C2/m", "property": "infrared spectrum", "method": {"name": "PBEsol+U (U = 2.5 eV on Ir), from the harmonic vibrations at Γ and the Born charges", "program": "dft", "known_error": "In our tests of r²SCAN on 200 measured infrared and Raman lines of 41 crystals, half of the frequencies were within 1.6% and nine in ten within 7%, soft ones worst, but no intensity was compared with a measurement; none of those tests was on a magnet or was in PBEsol+U."}, "notes": ["By symmetry, the optical modes are 10Ag + 8Bg, seen in Raman spectra alone; and 7Au + 11Bu, seen in infrared spectra alone.", "Only a few kinds of bond are examined in naming a mode's motion, so it may also stretch others.", "The magnetic order has less symmetry than the atoms, and the modes are averaged over its domains, so any splitting that it causes is left out.", "The lines are at their harmonic, transverse frequencies. Stability away from Γ wasn't calculated. Intensities are areas, averaged over directions and for a mole of the formula as it's written. A relative one has the largest as 100, and is null where symmetry forbids the line. Brackets give the direction of the field that is absorbed. Only the main shares of the kinetic energy are given.", "The remaining notes are on the crystal's structure and ground state.", "The ground state's two gaps alone don't show whether spin–orbit coupling has inverted the bands.", "The magnetic orders were compared without spin–orbit coupling, which is strong on Ir, and can change which is lowest.", "r²SCAN can choose the wrong magnetic order, or give one to a crystal that really has none."], "caution": "Some of these results are doubtful; see the notes after them.", "structure": {"cell": {"a": 11.358, "b": 6.361, "c": 5.391, "beta": 110.76}, "sites": [["Sr", "4i", 0.2801, 0, 0.8325], ["Ir", "2a", 0, 0, 0], ["Ir", "4h", 0, 0.2546, 0.5], ["O", "4i", 0.0918, 0, 0.4088], ["O", "4i", 0.4013, 0, 0.5409], ["O", "8j", 0.097, 0.2189, 0.8868]], "relaxed_in": "r²SCAN", "starting_structure": "a calculated one from the Alexandria database"}, "values": {"infrared_active_lines": 18, "strongest_line_cm-1": 524, "its_intensity_km_per_mol": 2181, "total_intensity_km_per_mol": 7212, "highest_polar_longitudinal_frequency_cm-1": 615, "lines": [{"frequency_cm-1": 116, "symmetry": "Bg", "relative_intensity": null, "raman_active": true, "kinetic_energy": "Ir 61%, Sr 29%"}, {"frequency_cm-1": 118, "symmetry": "Au (∥ b)", "relative_intensity": 3, "raman_active": false, "kinetic_energy": "Sr 67%, Ir 28%"}, {"frequency_cm-1": 128, "symmetry": "Bu (⊥ b)", "relative_intensity": 1, "raman_active": false, "kinetic_energy": "Ir 56%, Sr 30%"}, {"frequency_cm-1": 137, "symmetry": "Ag", "relative_intensity": null, "raman_active": true, "kinetic_energy": "Sr 96%"}, {"frequency_cm-1": 139, "symmetry": "Bu (⊥ b)", "relative_intensity": 5, "raman_active": false, "kinetic_energy": "Sr 63%, Ir 30%"}, {"frequency_cm-1": 143, "symmetry": "Ag", "relative_intensity": null, "raman_active": true, "kinetic_energy": "Sr 98%"}, {"frequency_cm-1": 161, "symmetry": "Bg", "relative_intensity": null, "raman_active": true, "kinetic_energy": "Ir 65%, Sr 25%"}, {"frequency_cm-1": 169, "symmetry": "Bu (⊥ b)", "relative_intensity": 13, "raman_active": false, "kinetic_energy": "Sr 62%, Ir 34%"}, {"frequency_cm-1": 178, "symmetry": "Au (∥ b)", "relative_intensity": 0, "raman_active": false, "kinetic_energy": "Ir 83%"}, {"frequency_cm-1": 180, "symmetry": "Bg", "relative_intensity": null, "raman_active": true, "kinetic_energy": "Ir 50%, Sr 45%"}, {"frequency_cm-1": 235, "symmetry": "Bu (⊥ b)", "relative_intensity": 2, "raman_active": false, "kinetic_energy": "Ir 64%, O 35%"}, {"frequency_cm-1": 244, "symmetry": "Ag", "relative_intensity": null, "raman_active": true, "kinetic_energy": "O 82%, Ir 16%"}, {"frequency_cm-1": 268, "symmetry": "Bg", "relative_intensity": null, "raman_active": true, "kinetic_energy": "O 94%"}, {"frequency_cm-1": 279, "symmetry": "Ag", "relative_intensity": null, "raman_active": true, "kinetic_energy": "Ir 76%, O 21%"}, {"frequency_cm-1": 296, "symmetry": "Bu (⊥ b)", "relative_intensity": 0, "raman_active": false, "kinetic_energy": "O 54%, Ir 44%"}, {"frequency_cm-1": 324, "symmetry": "Au (∥ b)", "relative_intensity": 7, "raman_active": false, "kinetic_energy": "O 97%"}, {"frequency_cm-1": 362, "symmetry": "Bu (⊥ b)", "relative_intensity": 21, "raman_active": false, "kinetic_energy": "O 93%"}, {"frequency_cm-1": 368, "symmetry": "Ag", "relative_intensity": null, "raman_active": true, "kinetic_energy": "O 95%"}, {"frequency_cm-1": 458, "symmetry": "Bg", "relative_intensity": null, "raman_active": true, "kinetic_energy": "O 93%", "motion": "stretches Ir–O"}, {"frequency_cm-1": 462, "symmetry": "Bu (⊥ b)", "relative_intensity": 10, "raman_active": false, "kinetic_energy": "O 96%", "motion": "stretches Ir–O"}, {"frequency_cm-1": 468, "symmetry": "Ag", "relative_intensity": null, "raman_active": true, "kinetic_energy": "O 99%", "motion": "stretches Ir–O"}, {"frequency_cm-1": 506, "symmetry": "Au (∥ b)", "relative_intensity": 1, "raman_active": false, "kinetic_energy": "O 93%", "motion": "stretches Ir–O"}, {"frequency_cm-1": 509, "symmetry": "Bg", "relative_intensity": null, "raman_active": true, "kinetic_energy": "O 93%", "motion": "stretches Ir–O"}, {"frequency_cm-1": 516, "symmetry": "Bu (⊥ b)", "relative_intensity": 16, "raman_active": false, "kinetic_energy": "O 92%", "motion": "stretches Ir–O"}, {"frequency_cm-1": 524, "symmetry": "Au (∥ b)", "relative_intensity": 100, "raman_active": false, "kinetic_energy": "O 88%", "motion": "stretches Ir–O"}, {"frequency_cm-1": 529, "symmetry": "Bu (⊥ b)", "relative_intensity": 89, "raman_active": false, "kinetic_energy": "O 89%", "motion": "stretches Ir–O"}, {"frequency_cm-1": 535, "symmetry": "Bg", "relative_intensity": null, "raman_active": true, "kinetic_energy": "O 99%", "motion": "stretches Ir–O"}, {"frequency_cm-1": 550, "symmetry": "Ag", "relative_intensity": null, "raman_active": true, "kinetic_energy": "O 99%", "motion": "stretches Ir–O"}, {"frequency_cm-1": 554, "symmetry": "Bu (⊥ b)", "relative_intensity": 17, "raman_active": false, "kinetic_energy": "O 96%", "motion": "stretches Ir–O"}, {"frequency_cm-1": 560, "symmetry": "Bg", "relative_intensity": null, "raman_active": true, "kinetic_energy": "O 97%", "motion": "stretches Ir–O"}, {"frequency_cm-1": 562, "symmetry": "Au (∥ b)", "relative_intensity": 7, "raman_active": false, "kinetic_energy": "O 100%", "motion": "stretches Ir–O"}, {"frequency_cm-1": 570, "symmetry": "Ag", "relative_intensity": null, "raman_active": true, "kinetic_energy": "O 99%", "motion": "stretches Ir–O"}, {"frequency_cm-1": 577, "symmetry": "Bu (⊥ b)", "relative_intensity": 22, "raman_active": false, "kinetic_energy": "O 92%", "motion": "stretches Ir–O"}, {"frequency_cm-1": 586, "symmetry": "Au (∥ b)", "relative_intensity": 16, "raman_active": false, "kinetic_energy": "O 96%", "motion": "stretches Ir–O"}, {"frequency_cm-1": 589, "symmetry": "Ag", "relative_intensity": null, "raman_active": true, "kinetic_energy": "O 100%", "motion": "stretches Ir–O"}, {"frequency_cm-1": 641, "symmetry": "Ag", "relative_intensity": null, "raman_active": true, "kinetic_energy": "O 99%", "motion": "stretches Ir–O"}]}, "ground_state": {"method": "r²SCAN", "program": "dft", "energy_above_hull_meV_per_atom": 27, "magnetic_order": "antiferromagnetic"}, "notes_on_the_results": {"notes": ["In r²SCAN the gap is under 0.3 eV, so the crystal was relaxed again in PBEsol+U, with a U of 2.5 eV on Ir. These results are for that crystal, and the structure that is given is the one from which it began. The new cell is 1.4% smaller, and its gap on the k-mesh is 0.41 eV.", "The second strongest line, at 529 cm⁻¹, is 89% as strong as the strongest, so a small error could make them change places.", "The Born charges, as means over directions and each element's atoms, are 2.70 for Sr, 3.21 for Ir and −1.88 for O. A line's dipole needn't follow from the mean Born charges, since their principal values run from 2.19 to 3.61 for Sr, from 1.03 to 7.10 for Ir and from −3.10 to −0.60 for O.", "Spin–orbit coupling may invert the bands, and these values, which leave it out, could then be far off.", "The remaining notes are on the crystal's structure and ground state.", "In its magnetic order, a distortion strains the crystal by up to 0.9% and shifts atoms by up to 0.04 Å, which is averaged out in the structure that is given.", "Without a U, the gap in r²SCAN of a compound with moments on an open d shell can be several times too narrow."]}, "run_times": {"this_property": ["PBEsol+U single point, 5 runs (26 atoms, 24 k-points, spin-polarised): 22 to 30 s each on 4 vCPUs (AMD EPYC), summing to 2.1 min.", "PBEsol+U single point, 2 runs (26 atoms, spin-polarised): 25 s (120 k-points) and 30 s (144 k-points) on 16 vCPUs (AMD EPYC).", "PBEsol+U search for the lowest filling of the orbitals (26 atoms, 8 k-points, spin-polarised, light settings): 34 s on 4 vCPUs (AMD EPYC).", "PBEsol+U relaxation (26 atoms, 60 k-points, spin-polarised, 9 steps): 39 s on 16 vCPUs (AMD EPYC).", "PBEsol+U single point with band energies, 3 runs (26 atoms, 120 k-points, spin-polarised): from 23 s (bands at 15 k-points) to 51 s (bands at 196 k-points) on 16 vCPUs (AMD EPYC), summing to 1.9 min.", "PBEsol+U DFPT Γ-point phonons, permittivity and Born charges with their ground state (26 atoms, 120 k-points, further k-points of its own for the field's response, spin-polarised): 13 min on 16 vCPUs (AMD EPYC).", "Together these used 4.6 vCPU-hours."]}}